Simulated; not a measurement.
{"formula": "LiGdF4", "space_group": "I4_1/a", "property": "relaxed structure and ground state", "method": {"name": "vdW-DF-cx", "program": "VASP 6.6.1", "in_general": "The crystal is relaxed with density functional theory in VASP, a plane-wave PAW code, using vdW-DF-cx, a nonlocal van der Waals functional, with spin. DFT starts from a learned potential's guess (PET-MAD or PET-OMat) where that lies near the starting structure, and from the starting structure too where the guess goes far. A few collinear magnetic orders are tried wherever a moment survives, and the relaxation keeps the starting symmetry unless such an order lowers it. All this is at 0 K, for perfectly ordered crystals, without zero-point energy, spin–orbit coupling or a Hubbard U. VASP gives the energies, forces and stresses, and our own optimiser moves the atoms and the cell, with the stress corrected for the finite cutoff."}, "caution": "Some of these results are doubtful; see the notes after them.", "structure": {"origin_choice": 2, "cell": {"a": 5.243, "c": 10.949}, "sites": [["Li", "4a", 0, 0.25, 0.125], ["Gd", "4b", 0, 0.25, 0.625], ["F", "16f", 0.1634, 0.0295, 0.7938]], "relaxed_in": "vdW-DF-cx", "starting_structure": "a calculated one, made by putting other elements into a structure from the Materials Project or the Crystallography Open Database and relaxing it with the learned potential PET-OMat", "before_relaxation": {"space_group": "I4_1/a", "origin_choice": 2, "cell": {"a": 5.285, "c": 11.048}, "sites": [["Li", "4a", 0, 0.25, 0.125], ["Gd", "4b", 0, 0.25, 0.625], ["F", "16f", 0.1624, 0.0298, 0.7948]]}}, "values": {"volume_Å3_per_atom": 12.54, "density_g_per_cm3": 5.3, "formation_energy_eV_per_atom": -3.784, "band_gap_eV": 4.74, "least_direct_gap_eV": 5.12, "magnetic_order": "ferromagnetic", "net_spin_moment_μB_per_formula_unit": 7.0, "largest_atomic_spin_moment_μB": 6.83}, "notes_on_the_results": {"notes": ["Relaxed LiGdF₄: space group I4_1/a, 12 atoms in the primitive cell, 12.54 Å³ per atom, 5.30 g/cm³", "Neighbours: Li has 4 F at 1.92 Å [LiF₄ tetrahedron, angles 102 to 125°]. Gd has 8 F (4 at 2.29 and 4 at 2.34 Å) [GdF₈ triangular dodecahedron]. F has 1 Li at 1.92 Å and 2 Gd at 2.29 and 2.34 Å. The shortest Li–Gd distance is 3.71 Å, Li–Li 3.79 Å and Gd–Gd 3.79 Å.", "Formation energy: −3.784 eV per atom, from bcc Li (space group Im-3m), hcp Gd (space group P6_3/mmc, antiferromagnetic in vdW-DF-cx, unlike the real metal) and F₂ molecules.", "Magnetism: undecided, since the lowest states are too close to rank with confidence. One has opposed spins and no net moment, and the results here are for another, which is ferromagnetic, with a net moment of 7.00 μB per formula unit (μ₀M = 1.084 T). The moments within atomic spheres, whose radii are about 0.4 of each atom's shortest bond and so grow with it, are Gd 6.83 μB.", "No state is clearly lower than this one, of those found from six collinear starts. On the structure relaxed from parallel spins, rougher runs with fewer k-points give the states these energies in meV per Gd, by the share of Gd–Gd pairs that are opposed: half at 3.79 Å and all at 5.24 Å, −8.8; 3/4 at 3.79 Å and half at 5.24 Å, −7.0; 1/4 at 3.79 Å and half at 5.24 Å, −6.7; all at 3.79 Å and none at 5.24 Å, −0.6; parallel, 0. With the full k-points, and relaxed only where that promised a gain, the best other state lies 0.6 meV per Gd lower. That is within these runs' error, and here parallel spins are shown. The list leaves out further states, from −0.5 up.", "Band gap (vdW-DF-cx): 4.74 eV, from the top of the valence bands at a point near k = (0.22, 0.22, 0.89) in the majority spin to the bottom of the conduction bands at a point near k = (0.46, 0.16, 0) in the other. The least direct gap within one spin is 5.12 eV, at the zone-boundary point k = (0, 0, 1). Here k is in the reciprocal axes of the conventional cell."]}, "run_times": {"this_calculation": ["VASP, vdW-DF-cx single point, 5 runs (12 atoms, spin-polarised): from 54 s (32 k-points, light settings) to 2.9 min (128 k-points) on 16 vCPUs, summing to 7.0 min.", "VASP, vdW-DF-cx single point, 6 runs (24 atoms, spin-polarised): from 80 s (16 k-points, light settings) to 8.4 min (60 k-points) on 32 vCPUs, summing to 27 min.", "The learned potential PET-OMat, finite-difference Hessian to precondition DFT's relaxation (12 atoms): 10 s on 4 vCPUs (AMD EPYC).", "VASP, vdW-DF-cx relaxation (12 atoms, 32 k-points, spin-polarised, 3 steps): 3.0 min on 16 vCPUs (AMD EPYC).", "VASP, vdW-DF-cx single point with band energies (12 atoms, 128 k-points, bands at 113 k-points, spin-polarised): 6.1 min on 16 vCPUs (AMD EPYC).", "Together these used 19 vCPU-hours."]}}